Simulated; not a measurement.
{"formula": "CuAs2Cl", "space_group": "R3m", "property": "band gap", "method": {"name": "HSE06, without phonons or spin–orbit coupling, but for the values that name the coupling", "program": "dft", "known_error": "In our tests on 80 compounds of Cu or Ag, HSE06 missed the measured gap by 0.35 eV on average, and was usually too narrow."}, "notes": ["HSE06's band edges were sought on its k-mesh, at points where the ground state's bands lie at or near their edges, and where its own levels pointed to a narrower gap. So a place that symmetry doesn't fix is usually taken from those bands, and is only rough.", "Coordinates of k are in the reciprocal axes of the conventional cell.", "The remaining notes are on the crystal's structure and ground state.", "r²SCAN binds monovalent Cu in halides too weakly against divalent Cu and the metal, by 0.3 to 0.5 eV for each Cu atom in our tests against measurement. So it makes the real CuCl, CuBr and CuI unstable, and halides with less Cu too stable."], "structure": {"cell": {"a": 3.584, "c": 22.017}, "sites": [["Cu", "3a", 0, 0, 0], ["As", "3a", 0, 0, 0.2498], ["As", "3a", 0, 0, 0.5189], ["Cl", "3a", 0, 0, 0.7152]], "relaxed_in": "r²SCAN+rVV10", "starting_structure": "a calculated one from the Alexandria database"}, "values": {"band_gap_eV": 1.04, "gap_type": "indirect", "valence_top_at": "near k = (0.09, 0.09, 1.5)", "conduction_bottom_at": "near k = (0.33, 0.34, 0.5)", "least_direct_gap_eV": 1.77, "least_direct_gap_at": "near k = (0.33, 0.34, 0.5)", "band_gap_with_spin_orbit_eV": 0.99}, "ground_state": {"method": "r²SCAN+rVV10", "program": "dft", "energy_above_hull_meV_per_atom": 92, "band_gap_eV": 0.45, "magnetic_order": "none"}, "notes_on_the_results": {"notes": ["The gap with spin–orbit coupling is HSE06's, less the 0.05 eV that the coupling takes from the gap in r²SCAN on this structure.", "The remaining notes are on the crystal's structure and ground state.", "The crystal lies 92 meV per atom above another structure of this formula, one from our own calculations in space group R3m too but with its atoms arranged differently."]}, "run_times": {"this_property": ["HSE06 single point with band energies (4 atoms, 256 k-points, bands at 6 k-points): 23 s on 16 vCPUs (AMD EPYC).", "r²SCAN single point, 2 runs (4 atoms): 6 s (121 k-points) and 7 s (512 k-points) on 4 vCPUs (AMD EPYC).", "r²SCAN single point with band energies, 4 runs (4 atoms, 338 k-points): from 4 s (bands at 15 k-points) to 8 s (bands at 20 k-points) on 4 vCPUs (AMD EPYC), summing to 23 s.", "r²SCAN+SOC single point with band energies (4 atoms, 242 k-points, with a search for the band edges over many further k-points): 10 s on 16 vCPUs (AMD EPYC).", "Together these used 11 vCPU-minutes.", "Of these, the runs added for a study of the band edges with spin–orbit coupling (methods run: r²SCAN, r²SCAN+SOC) used 5.1 vCPU-minutes.", "A calculation may also rest on runs that weren't added for it."]}}